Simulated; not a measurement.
{"formula": "Ti4RuCu", "space_group": "P4/mmm", "property": "optical response and colour of a metal", "method": {"name": "r²SCAN", "program": "dft", "known_error": "In our tests on 21 metals, its reflectance near 633 nm missed the measured one by 4 percentage points in the median, but by 19 to 28 in copper, TiN and AuAl₂, and in an earlier test by 38 in VN."}, "notes": ["The spectrum is that of independent particles, without local fields or spin–orbit coupling. The free electrons' damping isn't calculated, but taken as 0.1 eV. The transitions between bands are smeared by 0.1 eV, and their lifetimes, which would smooth peaks and dips, are left out.", "A reflectance is a flat surface's at normal incidence, and the colour is that of its mirror reflection in daylight. They and ε are means over polarisations. The film is free-standing and has that mean ε, and the sunlight is AM1.5G. The sphere is far smaller than the wavelength, and a value for a range is a mean over photon energy.", "The lowest plasmon is taken as the first energy at which ε₁ rises through zero with an ε₂ under 2, or under 5 if that zero is sharp. The strongest peak of energy loss can lie far higher. Over 8 eV ε₁ often grazes zero, so the plasmon can be many eV wide, and another zero could have counted. Its energy hasn't been tested against measurement."], "structure": {"cell": {"a": 3.023, "c": 10.017}, "sites": [["Ti", "2g", 0, 0, 0.3357], ["Ti", "2h", 0.5, 0.5, 0.1535], ["Ru", "1a", 0, 0, 0], ["Cu", "1d", 0.5, 0.5, 0.5]], "relaxed_in": "r²SCAN", "starting_structure": "a calculated one from the Alexandria database"}, "values": {"unscreened_plasma_energy_of_free_electrons_eV": 3.83, "least_unscreened_plasma_energy_over_polarisations_eV": 2.51, "polarisation_of_plasmon_and_onset": "across c", "lowest_plasmon_eV": 11.28, "interband_onset_eV": null, "reflectance_percent": {"450 nm": 56, "550 nm": 57, "633 nm": 58, "650 nm": 58}, "permittivity_at_633_nm": {"ε1": 4.1, "ε2": 29}, "interband_ε2": {"0.5 eV": 56, "0.75 eV": 42, "1 eV": 31, "1.25 eV": 30, "1.5 eV": 30, "2 eV": 29, "3 eV": 17, "5 eV": 9.9}, "colour_CIELAB": {"L*": 81, "a*": -1, "b*": 2, "C*": 2}, "sunlight_absorbed_by_an_opaque_piece_percent": 41, "daylight_through_a_10_nm_film_percent": 16, "width_of_hyperbolic_range_eV": 0.0, "absorption_of_a_small_sphere_in_water_um2_per_um3": {"400 to 700 nm": 12, "700 to 1350 nm": 4.2}, "mean_interband_ε2_from_800_to_2500_nm": 36}, "ground_state": {"method": "r²SCAN", "program": "dft", "energy_above_hull_meV_per_atom": 29, "magnetic_order": "none"}, "notes_on_the_results": {"notes": ["The free electrons' plasma energy is 3.83 eV (4.3 across c and 2.5 along c). The plasmon is given for light polarised across c, where the crystal conducts best. That polarisation's ε₁ first rises through zero at 0.90 eV, but with an ε₂ of 29 that is too damped to count as a plasmon. The lowest zero that is sharp, or has little loss, is the plasmon at 11.28 eV.", "Up to 8 eV, the mean ε₂ of the transitions between bands has a local peak of 19 at 3.7 eV. For light polarised across c, the ε₂ of the transitions between bands is already over 1 at 0.3 eV, the lowest energy that is looked at, so no onset is given. A clear window, in which it stays under 1 just above the plasmon, is looked for only where the plasmon lies under 5 eV.", "At 633 nm, by axis, ε is 6.9 + 33i across c and −1.4 + 20i along c. Depending on the polarisation, it reflects 59% across c and 55% along c, a contrast of 4 points.", "Between 0.5 and 5 eV, a small sphere of it in water absorbs with its most prominent peak at 3.23 eV, where its cross-section for each volume is 22 μm² per μm³ and ε is 0.24 + 14i for the polarisation that absorbs most. By 5 eV that cross-section has risen further, to 50. The sphere's plasmon needs ε₁ near −3.5 and a small ε₂.", "From 2.18 eV to 3.07 eV, ε₁ is negative for one polarisation and positive for another, and that is the widest of several such stretches. But to count as hyperbolic it has to be larger in size than ε₂ in both, and no such range is 0.05 eV wide. Within that stretch it comes nearest at 2.88 eV, where ε is −4.7 + 17i across c and 4.5 + 19i along c."]}, "run_times": {"this_property": ["r²SCAN single point with independent-particle optics (6 atoms, 588 k-points, 147-point k-mesh for the optics, 97 bands, k·p interpolation between the k-points): 38 s on 4 vCPUs (AMD EPYC)."]}}